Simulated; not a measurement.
{"formula": "Fe3Co2Ir", "space_group": "Cmmm", "property": "electric field gradients and quadrupole couplings", "method": {"name": "r²SCAN", "program": "dft", "known_error": "In our tests on 74 crystals, none a known magnet or with a U, 83 quadrupole couplings lay typically 10% from the measured ones, but small ones can be far off, and in four salts with nearly degenerate d orbitals Fe's Mössbauer splittings were mostly 1.6 to 3 times too large."}, "notes": ["Spin–orbit coupling is left out, which can move the gradients at and beside Ir. In our tests it moved some heavy elements' by next to nothing, and Bi's in Bi₂Se₃ by over half.", "The gradients are those of the magnetic state, whose order, uneven filling of the orbitals or slight distortion can give a site a gradient or an asymmetry that the structure's symmetry forbids.", "The remaining notes are on the crystal's structure and ground state.", "r²SCAN puts the magnetic metals Cr, Fe and Co too low in energy beside many of their compounds, so one that has been made can seem unstable, most of all where that element is among its competing phases.", "The magnetic orders were compared without spin–orbit coupling, which is strong on Ir, and can change which is lowest.", "r²SCAN can give a metal moments that are too large, or that the real one lacks, and can choose the wrong order."], "caution": "Some of these results are doubtful; see the notes after them.", "structure": {"cell": {"a": 4.103, "b": 12.302, "c": 5.819}, "sites": [["Fe", "4k", 0, 0, 0.2421], ["Fe", "8n", 0, 0.3367, 0.2369], ["Co", "2b", 0.5, 0, 0], ["Co", "2c", 0.5, 0, 0.5], ["Co", "4i", 0, 0.1665, 0], ["Ir", "4j", 0, 0.1667, 0.5]], "relaxed_in": "r²SCAN", "starting_structure": "a calculated one from the Alexandria database"}, "values": {"sites": null}, "ground_state": {"method": "r²SCAN", "program": "dft", "energy_above_hull_meV_per_atom": 16, "magnetic_order": "ferromagnetic"}, "notes_on_the_results": {"notes": ["The gradients are for atoms at rest. Vzz is the tensor's principal value of largest size, in 10²¹ V/m², and η its asymmetry. C_Q is the size of eQVzz/h, for ¹⁹¹Ir, which has spin 3/2 and Q = +816 mb (Stone, IAEA, INDC(NDS)-0833, 2021). A site's number counts its element's sites in the structure's order. None is given as a value, since a gradient at Ir didn't settle.", "The gradient at Ir didn't settle, since its Vzz of about +0.86 changes by 0.24 on a coarser mesh of k-points.", "Vzz at other sites: Fe1 −1.43 (with η = 0.98, so of unsure sign), Fe2 +1.30, Co1 −0.67, Co2 +1.16, Co3 +0.45.", "At another element's site that isn't called unsure, a coarser mesh of k-points may change the gradient by up to a quarter, or by 0.04 × 10²¹ V/m² where it is small."]}, "run_times": {"this_property": ["r²SCAN single point with electric field gradients, 2 runs (12 atoms, spin-polarised, 800 eV cutoff): 2.8 min (576 k-points) and 5.3 min (1,280 k-points) on 16 vCPUs (Intel Xeon)."]}}